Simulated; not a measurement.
{"formula": "AlTaO4", "space_group": "C2/m", "property": "point defect", "of": {"defect": "W on Ta's site"}, "method": {"name": "HSE06 supercell at one k-point, with the atoms held where r²SCAN left them after a search in PBEsol, and corrected for its size, with a higher spin's energy counted from its closed shell's by a second code", "program": "VASP 6.6.1, with our DFT code for the band gap and the permittivities, our DFT code for the energy of a higher spin against its closed shell, and pydefect 0.10.1 for the correction", "known_error": "Twenty donors' levels were 0.13 eV from measured ones on average, but the eight deeper than 0.1 eV were 0.3 off and the worst 1.2. None of those checks against measurement had a state whose energy was counted from its closed shell's by a second code, as one is here."}, "notes": ["Charges from +1 to −1 were calculated, in a supercell of 96 atoms whose images lie 9.9 Å apart. There, at one mean-value k-point, away from Γ, VASP relaxed eight defect structures with PBEsol, and then, with r²SCAN, the best at each charge that the defect held. A relaxation stops, often at its first step in the second functional, once it is predicted to gain under 4 meV more in the first or 8 meV in the second, and that gain is counted. One that runs out of steps may have up to 50 meV left. The size correction (after Kumagai and Oba) uses a static permittivity of 9.0 to 13.3 by axis.", "VASP then ran HSE06 on three of the defect's structures and on the perfect cell, with the atoms held. Those are the states that were stable in r²SCAN or might become so, and the hybrid hasn't tested any other charge. The valence-band top is the perfect cell's highest level, moved by r²SCAN's step from its k-point to the true top, and the gap of 5.7 eV is HSE06's by our DFT code. These values leave out spin–orbit coupling, which hardly changes the ground state's gap.", "Where W has a partly filled d or f shell, its levels are less sure, since its structures and spins are r²SCAN's, and a hybrid too can misplace such a shell.", "In such a compound of Ta, HSE06's gap may be too wide as well as too narrow, and the levels' depths err with it.", "The remaining notes are on the crystal's structure and ground state.", "A real form can lie above another if it is made at high pressure or temperature. DFT can also misrank two forms, as r²SCAN puts rutile above anatase, and hcp Co above bcc.", "In a wide-gap oxide of Ti, V, Nb, Ta, Mo or W, the gap in r²SCAN is typically 0 to 15% below the measured edge of absorption, by our tests."], "structure": {"cell": {"a": 12.131, "b": 3.779, "c": 6.457, "beta": 107.69}, "sites": [["Al", "4i", 0.2009, 0, 0.3208], ["Ta", "4i", 0.1057, 0, 0.7334], ["O", "4i", 0.0576, 0, 0.3646], ["O", "4i", 0.1413, 0, 0.026], ["O", "4i", 0.2623, 0, 0.642], ["O", "4i", 0.3585, 0, 0.2974]], "relaxed_in": "r²SCAN", "starting_structure": "a measured one from the Crystallography Open Database"}, "values": {"host_band_gap_eV": 5.74, "stable_charges": [1, 0, -1], "transition_levels": [{"charges": "+1/0", "above_valence_band_eV": 3.78, "below_conduction_band_eV": 1.96}, {"charges": "0/-1", "above_valence_band_eV": 5.03, "below_conduction_band_eV": 0.72}]}, "ground_state": {"method": "r²SCAN", "program": "our DFT code", "energy_above_hull_meV_per_atom": 7, "magnetic_order": "none"}, "notes_on_the_results": {"notes": ["As the Fermi level rises through the gap, the defect's charge goes from +1 to 0, then −1. (+1/0) lies 3.78 eV above the valence-band top and 1.96 eV below the conduction-band bottom. (0/−1) lies 5.03 eV above the valence-band top and 0.72 eV below the conduction-band bottom.", "At a charge of +1, it has 5 O at 1.76 to 2.10 Å, where Ta had 5 O at 1.81 to 2.15 Å. At a charge of 0, with one unpaired electron and 82% of the atoms' spin on one W, it has 5 O at 1.76 to 2.06 Å, where Ta had 5 O at 1.81 to 2.15 Å. At a charge of −1, with two unpaired electrons and 71% of the atoms' spin on one W, it has 5 O at 1.83 to 2.08 Å, where Ta had 5 O at 1.81 to 2.15 Å.", "Where a closed shell's last filled and first empty orbitals lay close in energy and were at least partly localised, our DFT code relaxed it in r²SCAN both without spin and as a triplet. For the charge of −1, where they lay 0.34 eV apart, the triplet was then relaxed in VASP too, and there it lies 0.32 eV lower than the closed shell, and so takes its place. Our DFT code then ran HSE06 on both spins, each held at its own structure in r²SCAN. The higher spin's energy is VASP's for the closed shell plus our DFT code's difference, and its atoms' spins are our DFT code's, by Hirshfeld's partition. In HSE06 the triplet at −1 is 0.41 eV lower than the closed shell, and takes its place. No state with opposed spins and no net moment was sought.", "Each charge's spin was chosen in PBEsol, unless a triplet was run as above, and at a k-point that splits degenerate levels, so a higher one may be the true one. Only the nearest neighbours are listed, so longer bonds may be left out.", "The remaining notes are on the crystal's structure and ground state.", "The crystal lies 7 meV per atom above another structure of this formula, a measured one (COD 9004254) in space group Pbcn."]}, "run_times": {"this_property": ["Our DFT code, r²SCAN single point (12 atoms, 72 k-points): 5 s on 4 vCPUs (Intel Xeon Platinum 8375C).", "Our DFT code, HSE06 single point with band energies (12 atoms, 36 k-points, bands at 7 k-points): 35 s on 16 vCPUs (AMD EPYC).", "Our DFT code, r²SCAN single point with band energies (12 atoms, 128 k-points, bands at 4 k-points): 8 s on 4 vCPUs (AMD EPYC).", "Our DFT code, r²SCAN DFPT Γ-point phonons, permittivity and Born charges with their ground state (12 atoms, 72 k-points, further k-points of its own for the field's response): 15 s on 16 vCPUs (AMD EPYC).", "pydefect, finite-size charge corrections, 13 runs: 2 to 3 s each on 4 vCPUs (AMD EPYC), summing to 36 s.", "Our DFT code, r²SCAN relaxation of a supercell's atoms, to compare its spins, 2 runs (96 atoms, 1 k-point): 2.7 min (2 steps) and 6.5 min (spin-polarised, 4 steps) on 4 vCPUs (Intel Xeon).", "Our DFT code, HSE06 single point of a supercell, to compare its spins, 2 runs (96 atoms, 1 k-point): 5.8 min and 23 min (spin-polarised) on 4 vCPUs (Intel Xeon).", "Its runs, timed or not, include those on the perfect crystal, and the semilocal search for the defect's structures."]}}